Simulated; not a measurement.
{"formula": "Cs2AcIO6", "space_group": "R-3m", "property": "relaxed structure and formation energy", "method": {"name": "r²SCAN", "program": "dft", "known_error": "On oxides and halides in our tests, it missed measured formation enthalpies by 0.07 eV per atom and volumes by 1% on average."}, "notes": ["A learned potential took the relaxation's first steps, and DFT finished it. No distortion of lower symmetry was looked for, except any that an order of spins or orbitals brings, so the crystal may be unstable against one.", "The values with spin–orbit coupling rest on a further run, with no atom moved. All the others leave it out.", "The hull is built from a list of measured and predicted phases of these elements, in the same method. Most of those were relaxed by a learned potential and then loosely by DFT, which in a few left the potential's cell as it was.", "A label such as Cs1 counts that element's sites, in the structure's order.", "The formation energy is relative to bcc Cs, fcc Ac, solid I₂ and O₂ molecules.", "Actinium has no stable isotope, so this crystal is radioactive.", "The gap in r²SCAN is typically 20 to 30% too narrow, by our tests."], "structure": {"cell": {"a": 6.579, "c": 31.125}, "sites": [["Cs", "6c", 0, 0, 0.1323], ["Cs", "6c", 0, 0, 0.2641], ["Ac", "6c", 0, 0, 0.3962], ["I", "3a", 0, 0, 0], ["I", "3b", 0, 0, 0.5], ["O", "18h", 0.1328, 0.8672, 0.4632], ["O", "18h", 0.136, 0.864, 0.0348]], "relaxed_in": "r²SCAN", "before_relaxation": {"source": "a calculated one from the Alexandria database", "space_group": "R-3m", "cell": {"a": 6.636, "c": 31.411}, "sites": [["Cs", "6c", 0, 0, 0.1323], ["Cs", "6c", 0, 0, 0.2639], ["Ac", "6c", 0, 0, 0.3966], ["I", "3a", 0, 0, 0], ["I", "3b", 0, 0, 0.5], ["O", "18h", 0.1331, 0.8669, 0.463], ["O", "18h", 0.1372, 0.8628, 0.0349]]}}, "values": {"formation_energy_eV_per_atom": -1.759, "energy_above_hull_meV_per_atom": 28, "cohesive_energy_eV_per_atom": 4.08, "band_gap_eV": 2.97, "gap_is_direct": true, "least_direct_gap_eV": 2.97, "density_g_per_cm3": 6.11, "volume_Å3_per_atom": 19.44, "magnetic_order": "none", "formation_energy_with_spin_orbit_eV_per_atom": -1.75, "band_gap_with_spin_orbit_eV": 2.99, "least_direct_gap_with_spin_orbit_eV": 2.99, "dimensions_of_bonding": 3, "is_polar": false, "nearest_neighbours_Å": {"I–O": 1.89, "Ac–O": 2.41, "Cs–O": 2.96}, "neighbours": {"Cs1": "12 O (3 at 3.18, 6 at 3.31 and 3 at 3.41 Å) [distorted CsO₁₂ anticuboctahedron]", "Cs2": "9 O (3 at 2.96 and 6 at 3.48 Å) [3 more O at 3.94 Å]", "Ac": "6 O (3 at 2.41 and 3 at 2.58 Å)", "I1 and I2": "6 O at 1.89 to 1.90 Å [IO₆ octahedron]", "O1": "1 I at 1.90 Å, 1 Ac at 2.58 Å and 4 Cs (1 at 2.96, 1 at 3.18 and 2 at 3.31 Å)", "O2": "1 I at 1.89 Å, 1 Ac at 2.41 Å and 3 Cs (1 at 3.41 and 2 at 3.48 Å)"}, "shortest_distances_of_other_pairs_Å": {"Cs–Ac": 3.8}, "lowest_mixture_of_other_formulas": [{"formula": "Cs3IO5", "space_group": "Cmcm", "share_of_atoms": 0.6, "formation_energy_eV_per_atom": -1.245, "structure_is_from": "Alexandria"}, {"formula": "Ac3IO8", "space_group": "P6_3mc", "share_of_atoms": 0.4, "formation_energy_eV_per_atom": -2.528, "structure_is_from": "Alexandria"}], "energy_above_that_mixture_meV_per_atom": -1}, "notes_on_the_results": {"notes": ["Through its 6 O, Ac shares a face with 1 I, and corners with 3 I. Through its 6 O, I1 shares corners with 6 Ac. Through its 6 O, I2 shares faces with 2 Ac. That count leaves out Cs.", "The crystal lies 28 meV per atom above another structure of this formula, one from our own calculations in space group Fm-3m. That structure has a formation energy of −1.788 eV per atom and 17.2 Å³ per atom, and is listed with 10 atoms in its primitive cell. On its own mesh of k-points, that structure's gap is 3.1 eV in r²SCAN.", "No moments survive from a start with parallel spins.", "The band gap is direct, at Γ."]}, "run_times": {"relaxation_and_ground_state": ["The learned potential PET-MAD, first guess at the structure, which DFT may not use (20 atoms): 20 s on 4 vCPUs (AMD EPYC).", "r²SCAN single point, 3 runs (20 atoms): from 40 s (25 k-points) to 2.4 min (36 k-points, spin-polarised) on 4 vCPUs (Intel Xeon), summing to 3.9 min.", "r²SCAN relaxation (20 atoms, 36 k-points, 6 steps): 26 s on 16 vCPUs (AMD EPYC).", "r²SCAN single point with band energies (20 atoms, 36 k-points, bands at 39 k-points): 20 s on 16 vCPUs (Intel Xeon).", "r²SCAN single point with band energies (20 atoms, 36 k-points, bands at 3 k-points): 48 s on 4 vCPUs (Intel Xeon).", "r²SCAN+SOC single point with band energies (20 atoms, 25 k-points, bands at 6 k-points): 43 s on 16 vCPUs (Intel Xeon).", "Together these used 44 vCPU-minutes."]}}